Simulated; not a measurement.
{"formula": "MgRuSbO6", "space_group": "P4_2nm", "property": "refractive index and optical absorption", "method": {"name": "r²SCAN by independent particles, moved to HSE06's gap, without excitons, local fields, phonons or spin–orbit coupling", "program": "dft", "known_error": "We have no test on magnets, and in our tests on 54 other crystals with direct gaps over 1.2 eV, it missed the refractive index measured below the gap by 3% on average."}, "notes": ["Spin–orbit coupling, which is left out, may change the gap and this spectrum.", "The onsets share the error of HSE06's gap. In our one test on a magnet of a 4d or 5d metal HSE06's gap was about 2 eV wider than the measured one, and in 44 magnetic insulators of 3d metals it missed by 0.7 eV on average.", "The remaining notes are on the crystal's structure and ground state.", "The magnetic orders were compared without spin–orbit coupling, which is strong on Ru, and can change which is lowest.", "r²SCAN can choose the wrong magnetic order, or give one to a crystal that really has none."], "caution": "Some of these results are doubtful; see the notes after them.", "structure": {"cell": {"a": 4.647, "c": 9.152}, "sites": [["Mg", "2a", 0, 0, 0], ["Ru", "2a", 0, 0, 0.3308], ["Sb", "2a", 0, 0, 0.6684], ["O", "4c", 0.1878, 0.1878, 0.4971], ["O", "4c", 0.1969, 0.1969, 0.1738], ["O", "4c", 0.2012, 0.2012, 0.8288]], "relaxed_in": "r²SCAN", "starting_structure": "a calculated one from the Alexandria database"}, "values": {"refractive_index_at_long_wavelengths": 2.36, "electronic_permittivity": 5.58, "refractive_index_at_589_nm": 2.62, "refractive_index_at_589_nm_by_polarisation": {"across c": 2.6, "along c": 2.67}, "birefringence_at_long_wavelengths": 0.15, "birefringence_at_589_nm": 0.071, "abbe_number": null, "onset_of_direct_absorption_at_1_per_μm_eV": 2.13, "onset_above_band_gap_eV": 0.22, "onset_of_direct_absorption_at_10_per_μm_eV": 2.82, "direct_absorption_at_589_nm_per_μm": 0.74, "efficiency_of_an_ideal_solar_cell_0.5_μm_thick_by_direct_absorption_percent": 16.4}, "ground_state": {"method": "r²SCAN", "program": "dft", "energy_above_hull_meV_per_atom": 40, "magnetic_order": "antiferromagnetic"}, "notes_on_the_results": {"notes": ["Every transition is moved up by 1.26 eV, which makes the least direct gap 1.90 eV, as in HSE06. That is also its band gap.", "The transition across r²SCAN's least direct gap is forbidden or nearly so: its Kane energy 2|p|²/m is under 0.01 eV. The first transition at that point whose mean Kane energy is 1 eV or more lies 2.18 eV higher.", "Some polarisation reaches 1 per μm at 2.10 eV, and at 2.43 eV all of them do, a spread of 0.33 eV. By axis, it is first reached at 2.10 eV across c and 2.43 eV along c. In between, the strongest absorption falls back to 1.6 per μm, at 2.34 eV.", "Up to 9 eV, the mean ε₂, smoothed, has peaks of 3.6 at 3.1 eV, 6.8 at 4.0 eV and 5.9 at 7.3 eV.", "Light of 589 nm lies above the direct gap, so the index there is the real part of a complex one, which we haven't tested and which can change fast with the wavelength. The mean index rises by 0.1714 from 656 to 486 nm, for an Abbe number of 9.5, which doesn't count, since the crystal absorbs at or near those wavelengths.", "Sunlight (AM1.5G) offers 16.9 mA/cm² above the band gap of 1.90 eV, of which a film 500 nm thick on a mirror, with no reflection at its front, absorbs 11.2. With only the radiative loss of a perfect absorber with that gap, a film's efficiency would be 16.4%. That is as uncertain as the absorption near the edge.", "The shift exceeds the gap that it corrects, so the strength of the absorption near the edge is uncertain. Where that absorption is strong, the index is uncertain too, even at long wavelengths. In a magnet one shift for all transitions is crude, and those within an ion's own shell, which colour many such crystals, are missing. If p, d or f levels of Sb form a band edge, spin–orbit coupling mixes them, which can brighten a weak or forbidden transition, though not one that parity forbids, and can shrink the spread between polarisations.", "The remaining notes are on the crystal's structure and ground state.", "Without a U, the gap in r²SCAN of a compound with moments on an open d shell can be several times too narrow."]}, "run_times": {"this_property": ["HSE06 single point with band energies (36 atoms, 32 k-points, bands at 3 k-points, spin-polarised): 99 s on 32 vCPUs (AMD EPYC).", "r²SCAN single point with independent-particle optics, 2 runs (36 atoms, 100 k-points, spin-polarised): 61 s (1 k-point for the optics, 64 empty bands) and 15 min (113 empty bands) on 16 vCPUs (AMD EPYC).", "Together these used 5.2 vCPU-hours."]}}